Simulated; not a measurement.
{"formula": "BaLa2In2Se7", "space_group": "Pbam", "property": "the gap, split-off energies, and Rashba and valley splittings of an insulator", "method": {"name": "a study of the band edges with spin–orbit coupling, starting from the crystal as relaxed in r²SCAN+rVV10", "program": "dft", "settings": {"functional": "r2SCAN"}, "run_in": "r²SCAN with spin–orbit coupling", "as_run": ["The DFT code calculated the crystal again in r²SCAN with spin–orbit coupling, self-consistently and with no atom moved."], "in_general": "The DFT code finds the band edges self-consistently with spin–orbit coupling, on the ground state's structure. A Rashba or other linear coefficient is half the slope at which the spins' branches part, from where time reversal joins them. In r²SCAN, split-off energies lie typically 5% under the measurements in Carrier and Wei (arXiv:cond-mat/0403409). One giant Rashba splitting matches Sakano's photoemission (arXiv:1205.3005). The gaps are too narrow. The DFT code gives the levels and spins. Our own scripts take their differences and slopes, and take the crystal field out of a split-off energy by Hopfield's model."}, "notes": ["The DFT code calculated the crystal again in r²SCAN with spin–orbit coupling, self-consistently and with no atom moved.", "The crystal has an inversion, which with time reversal keeps every level twofold, so no band's spins are split."], "values": {"band_gap_with_spin–orbit_coupling_in_r²SCAN_in_eV": 1.13, "split-off_energy_of_the_valence_edge_in_r²SCAN_in_eV": null, "spin_splitting_at_the_valence_edge_in_r²SCAN_in_meV": 0, "linear_coefficient_of_the_valence_edge's_spin_splitting_in_r²SCAN_in_eV_Å": 0, "share_of_Rashba's_pattern_in_the_valence_edge's_spins_in_r²SCAN_in_%": 0, "share_of_the_valence_edge's_spins_on_one_axis_in_r²SCAN_in_%": null, "overall_share_of_the_valence_edge's_spins_on_one_axis_in_r²SCAN_in_%": null, "split-off_energy_of_the_conduction_edge_in_r²SCAN_in_eV": null, "spin_splitting_at_the_conduction_edge_in_r²SCAN_in_meV": 0, "linear_coefficient_of_the_conduction_edge's_spin_splitting_in_r²SCAN_in_eV_Å": 0, "share_of_Rashba's_pattern_in_the_conduction_edge's_spins_in_r²SCAN_in_%": 0, "share_of_the_conduction_edge's_spins_on_one_axis_in_r²SCAN_in_%": null, "overall_share_of_the_conduction_edge's_spins_on_one_axis_in_r²SCAN_in_%": null, "valley_splitting_of_the_valence_edge_in_r²SCAN_in_meV": 0}, "structure": {"cell": {"a": 12.138, "b": 12.955, "c": 4.207}, "sites": [["Ba", "2a", 0, 0, 0], ["La", "4g", 0.1184, 0.3566, 0], ["In", "4h", 0.2132, 0.6207, 0.5], ["Se", "2d", 0, 0.5, 0.5], ["Se", "4g", 0.1409, 0.717, 0], ["Se", "4h", 0.08, 0.1939, 0.5], ["Se", "4h", 0.2109, 0.9344, 0.5]], "relaxed_in": "r²SCAN+rVV10", "starting_structure": "a calculated one from the Open Quantum Materials Database"}, "notes_on_the_results": {"notes": ["Band gap with the coupling: 1.13 eV, direct, at Γ, against 1.19 eV without it.", "Without the coupling, neither edge is a threefold level that lies clear of the other bands, so no split-off energy is given."]}, "run_times": {"this_calculation": ["r²SCAN single point (24 atoms, 20 k-points): 43 s on 4 vCPUs (Intel Xeon).", "r²SCAN single point (24 atoms, 81 k-points): 14 s on 16 vCPUs (AMD EPYC).", "r²SCAN single point with band energies (24 atoms, 20 k-points, bands at 54 k-points): 23 s on 16 vCPUs (AMD EPYC).", "r²SCAN single point with band energies (24 atoms, 20 k-points, bands at 4 k-points): 41 s on 4 vCPUs (Intel Xeon).", "r²SCAN+SOC single point with band energies (24 atoms, 20 k-points, with a search for the band edges over many further k-points): 44 s on 16 vCPUs (AMD EPYC).", "Together these used 27 vCPU-minutes."]}}